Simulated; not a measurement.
{"title": "Infrared bands before and after a step. Later ligand exchange, on amorphous SiO₂ with 4.1 OH per nm²: first MoCl₅ binds at O–H and loses Cl as HCl; and in this step the grafted group loses Cl as HCl to another O–H", "sort": "later ligand exchange", "process": "Steps of this sort occur in a precursor's half-cycle of atomic layer deposition. These molecules and this surface are one of many combinations that were calculated for comparison, and need not be a working process.", "equation": "O–H* + O–MoCl₄* → (O)₂MoCl₃* + HCl", "notation": "A star marks what is bound to the surface. The atoms before a grafted atom count the surface's hydrogens that its ligands have taken, and it may be bonded to more.", "surface": "amorphous SiO₂ with 4.1 OH per nm², carrying the product of O–H* + MoCl₅ → O–MoCl₄* + HCl. Its Mo atom is bonded to one O and one OH of the face's own", "molecules": ["MoCl₅, molybdenum pentachloride", "HCl, hydrogen chloride"], "series": [{"series": "on several surfaces: first MoCl₅ binds at X–H and loses Cl as HCl; and in this step the grafted group loses Cl as HCl to another X–H", "what_changes": "the surface", "here": "amorphous SiO₂ with 4.1 OH per nm²"}, {"series": "on amorphous SiO₂ with 4.1 OH per nm²: first MCl₅ binds at O–H and loses Cl as HCl; and in this step the grafted group loses Cl as HCl to another O–H", "what_changes": "the central atom M", "here": "Mo"}, {"series": "on amorphous SiO₂ with 4.1 OH per nm²: first a precursor of Mo binds at O–H and loses Cl as HCl; and in this step the grafted group loses Cl as HCl to another O–H", "what_changes": "the rest of the precursor", "here": "MoCl₅"}, {"series": "on amorphous SiO₂ with 4.1 OH per nm²: MoCl₅ loses one Cl after another, the first as it arrives from the gas", "what_changes": "the number of ligands already lost", "here": 1}], "method": {"structures": "The slab was cut from a glass that the learned potential PET-MAD-S 1.6 quenched from the melt, and that r²SCAN+rVV10 relaxed to zero stress. Its lower part is held, and the cut bonds there are capped with H or OH. That potential chose which silanols to condense, and annealed the top, and r²SCAN+rVV10 then chose among several forms. This is one patch of 1.5 nm² of one glass, whose sites differ from each other and from other patches'. It has strained small rings, and hollows about 5 Å deep. The first exchange was kept to silanols with another Si's within 3.2 Å, so that a second is in reach. A learned potential (or in a few steps a rule) proposed the step's product, and r²SCAN+rVV10 in our DFT code relaxed it and the surface before the step. Lower forms may exist. The periodic cell is 12.05 by 12.04 Å at 91°, with about 10 Å of vacuum along z. For this record each method relaxed all but the 34 held atoms again, in that same cell, by our quasi-Newton optimiser on VASP's forces, to 0.015 eV/Å unless a doubt says otherwise.", "dft": "Plane-wave PAW DFT in VASP 6.6.1, with a cutoff of 520 eV, the Γ point alone, Gaussian smearing of 0.01 eV, a dipole correction, and no spin unless a note says so. A value is r²SCAN+rVV10's unless it names another method.", "vibrations": "Each method's force constants are from central differences of its forces, at ±0.03 Å, or ±0.015 Å for an H on C, N, O, F or another H. Only the atoms whose positions are listed move: the added and the reacting groups, some other groups whose bond to H the step stretches, shortens or turns, and some of the atoms that hold them. The others are held in place, and atoms that a translation of the slab relates share their constants.", "bands": "A band gathers nearby modes with one assignment, and gives their summed intensity and their mean wavenumber, weighted by the intensities of r²SCAN+rVV10's modes. Another method's modes, and those with every moving H replaced by D, are matched by overlap, and left out where that is poor. Modes under 300 cm⁻¹ aren't given, nor the slab's own, nor most that are dark because like groups move out of phase. A band's coupling is the kinetic energy that the held neighbours would have as free masses, as a share of its own. It's stated from 4%, where the band is less sure, and the band is left out from 8%, or from 30% for a ligand's own motion. Some that are given still lie among the slab's own phonons, and would mix with them.", "assignments": "Our code makes the assignments, by each bond's share of the potential energy and the bends' kinetic energies. Shares are rough for bends, and for bonds in a ring or a bridge, so a name with a share under half is unsure too. “On” lists a group's bonded neighbours, and a dash says nothing of a bond's order. Symmetric and antisymmetric compare a bridge's bonds to like atoms, and otherwise the like bonds of the atom that is named first. A skeletal bend changes the directions of the named atom's bonds to heavy atoms. Its share is scaled down above 1100 cm⁻¹, where such motion is mostly recoil. A group is called hydrogen-bonded if its H points towards a C, N, O or F within 2.2 Å, and weakly so within 2.6 Å. Those limits are 2.3 and 2.9 Å for a heavier chalcogen or halogen, and 1.8 and 2.05 Å for a hydride. A force constant is the Cartesian one between the bond's two atoms, along the bond, and not a valence one.", "intensities": "An intensity is the usual double-harmonic one, per mole of cells, for only the named directions of the field. The normal one is from the slope of the whole cell's dipole, so it includes the slab's screening, and is that for a field in the vacuum. No in-plane one is given for a structure with spin, a gap under 0.5 eV or Born charges that failed our checks, where a band that looks weak may be strong for a field along the surface.", "anharmonicity": "“With anharmonicity” is an estimate for stretches of H, which takes each bond as a Morse oscillator whose exponent is from DFT's forces at ±0.06 Å, with one exponent for all of a carbon's H. It's rough for hydrogen-bonded groups."}, "known_errors": ["Against 27 measured bands of groups on oxides and nitrides, mostly as powders or films, r²SCAN+rVV10's wavenumbers (with anharmonicity for stretches of H, and otherwise harmonic) are a median 1.5% off, or 27 cm⁻¹, with 11 too high. 25 are within 6%, and the worst is 9% off. Of 24 differences of 20 cm⁻¹ or more between like bands, 19 have the right sign, and their median error is 60%. 2 more measured bands couldn't be matched with a calculated one. 1 hadn't finished, and couldn't turn the verdict. That missed our marks, which were a median of 2.5%, nine in ten within 6%, four signs in five, and differences to 50%.", "Intensities weren't checked on surfaces. In 21 measured bands of 8 small gases, r²SCAN+rVV10's are a median 18% off, and lie between 0.7 and 1.6 times the measured ones, which are themselves unsure by 10 to 20%.", "On 10 structures, letting one more shell of atoms move moved the bands above 1200 cm⁻¹ by a median of under 0.1% (at most 0.9%), and moved or split the lower ones by a median 0.7% (at most 7.4%). The former's intensities of over 10 km/mol changed by a median of under 1% (at most 87%).", "On 10 structures, a cutoff of 800 eV with finer grids (or on a metal a finer k-mesh and semicore shells) moved the bands above 1200 cm⁻¹ by a median 0.4% (at most 0.9%), and moved or split the lower ones by a median 0.2% (at most 2.1%). The former's intensities of over 10 km/mol changed by a median 3% (at most 25%).", "Wavenumbers are unscaled, and are for this one structure at rest, with its periodic images moving in phase. Overtones, Fermi resonances, line widths, temperature, other conformers and sites, and coupling to groups that are held are all left out."], "before_the_step": {"moving_atoms": "MoSi₅H₅O₆Cl₄", "modes_given": "22 of 63", "bands": [{"assignment": "O–H stretch of OH on Si", "at": "O99", "modes": 1, "harmonic_per_cm": {"r²SCAN+rVV10": 3809, "rev-vdW-DF2": 3688, "PBEsol": 3705}, "with_anharmonicity_per_cm": 3623, "harmonic_with_D_per_cm": 2775, "normal_intensity_km_per_mol": {"r²SCAN+rVV10": 63, "rev-vdW-DF2": 55, "PBEsol": 60}, "bond_Å": {"r²SCAN+rVV10": 0.962, "rev-vdW-DF2": 0.973, "PBEsol": 0.973}, "force_constant_eV_per_Å2": 50.0}, {"assignment": "O–H stretch of weakly hydrogen-bonded OH on Si", "at": "O92", "modes": 1, "harmonic_per_cm": {"r²SCAN+rVV10": 3745, "rev-vdW-DF2": 3618, "PBEsol": 3568}, "with_anharmonicity_per_cm": 3547, "harmonic_with_D_per_cm": 2727, "normal_intensity_km_per_mol": {"r²SCAN+rVV10": 83, "rev-vdW-DF2": 74, "PBEsol": 100}, "bond_Å": {"r²SCAN+rVV10": 0.964, "rev-vdW-DF2": 0.975, "PBEsol": 0.979}, "force_constant_eV_per_Å2": 47.9, "hydrogen_bond": "2.46 Å from H to Cl"}, {"assignment": "O–H stretch of hydrogen-bonded OH on Si", "at": "O90", "modes": 1, "harmonic_per_cm": {"r²SCAN+rVV10": 3691, "rev-vdW-DF2": 3538, "PBEsol": 3513}, "with_anharmonicity_per_cm": 3485, "harmonic_with_D_per_cm": 2691, "normal_intensity_km_per_mol": {"r²SCAN+rVV10": 3.5, "rev-vdW-DF2": 4.7, "PBEsol": 6.0}, "bond_Å": {"r²SCAN+rVV10": 0.968, "rev-vdW-DF2": 0.98, "PBEsol": 0.983}, "force_constant_eV_per_Å2": 47.1, "hydrogen_bond": "2.11 Å from H to O"}, {"assignment": "O–H stretch of hydrogen-bonded OH on Si", "at": "O94", "modes": 1, "harmonic_per_cm": {"r²SCAN+rVV10": 3585, "rev-vdW-DF2": 3417, "PBEsol": 3339}, "with_anharmonicity_per_cm": 3362, "harmonic_with_D_per_cm": 2611, "normal_intensity_km_per_mol": {"r²SCAN+rVV10": 120, "rev-vdW-DF2": 130, "PBEsol": 170}, "bond_Å": {"r²SCAN+rVV10": 0.972, "rev-vdW-DF2": 0.985, "PBEsol": 0.991}, "force_constant_eV_per_Å2": 44.0, "hydrogen_bond": "2.23 Å from H to Cl"}, {"assignment": "O–H stretch of hydrogen-bonded OH on Mo and Si", "at": "O96", "modes": 1, "harmonic_per_cm": {"r²SCAN+rVV10": 3277, "rev-vdW-DF2": 3108, "PBEsol": 2927}, "with_anharmonicity_per_cm": 3021, "harmonic_with_D_per_cm": 2388, "normal_intensity_km_per_mol": {"r²SCAN+rVV10": 1.6, "rev-vdW-DF2": 2.5, "PBEsol": 5.0}, "bond_Å": {"r²SCAN+rVV10": 0.99, "rev-vdW-DF2": 1.004, "PBEsol": 1.017}, "force_constant_eV_per_Å2": 37.1, "hydrogen_bond": "1.80 Å from H to O"}, {"assignment": "bend of OH on Mo and Si", "at": "O96", "modes": 1, "harmonic_per_cm": {"r²SCAN+rVV10": 1229, "rev-vdW-DF2": 1220, "PBEsol": 1261}, "normal_intensity_km_per_mol": {"r²SCAN+rVV10": 57, "rev-vdW-DF2": 47, "PBEsol": 47}}, {"assignment": "Si–O stretch of OH on Si", "at": "O90 O92 O94 O99", "share_percent": 54, "mixed_with": "motion of the slab's own bonds (17%); bend of OH on Si (12%)", "modes": 6, "harmonic_per_cm": {"r²SCAN+rVV10": 998, "rev-vdW-DF2": 969, "PBEsol": 981}, "range_per_cm": [920, 1014], "harmonic_with_D_per_cm": 969, "normal_intensity_km_per_mol": {"r²SCAN+rVV10": 520, "rev-vdW-DF2": 470, "PBEsol": 490}, "bond_Å": {"r²SCAN+rVV10": 1.615, "rev-vdW-DF2": 1.63, "PBEsol": 1.626}, "force_constant_eV_per_Å2": 28.5}, {"assignment": "bend of OH on Si", "at": "O90 O92", "share_percent": 68, "modes": 2, "harmonic_per_cm": {"r²SCAN+rVV10": 879, "rev-vdW-DF2": 874, "PBEsol": 873}, "range_per_cm": [877, 896], "normal_intensity_km_per_mol": {"r²SCAN+rVV10": 25, "rev-vdW-DF2": 30, "PBEsol": 22}}, {"assignment": "Si–O stretch of OH on Mo and Si", "at": "O96", "share_percent": 67, "coupling_percent": 4, "modes": 1, "harmonic_per_cm": {"r²SCAN+rVV10": 833, "rev-vdW-DF2": 813, "PBEsol": 811}, "normal_intensity_km_per_mol": {"r²SCAN+rVV10": 74, "rev-vdW-DF2": 40, "PBEsol": 52}, "bond_Å": {"r²SCAN+rVV10": 1.666, "rev-vdW-DF2": 1.678, "PBEsol": 1.674}, "force_constant_eV_per_Å2": 19.4}, {"assignment": "bend of OH on Si", "at": "O99", "share_percent": 51, "mixed_with": "motion of the slab's own bonds (19%)", "coupling_percent": 6, "modes": 1, "harmonic_per_cm": {"r²SCAN+rVV10": 821, "rev-vdW-DF2": 800}, "normal_intensity_km_per_mol": {"r²SCAN+rVV10": 1.1, "rev-vdW-DF2": 28}}, {"assignment": "torsion of OH on Si", "at": "O92 O94", "modes": 2, "harmonic_per_cm": {"r²SCAN+rVV10": 435, "rev-vdW-DF2": 424, "PBEsol": 470}, "range_per_cm": [413, 436], "normal_intensity_km_per_mol": {"r²SCAN+rVV10": 15, "rev-vdW-DF2": 9.7, "PBEsol": 20}}, {"assignment": "Mo–Cl stretch of Cl on Mo", "at": "Cl102", "share_percent": 46, "mixed_with": "Mo–O stretch of OH on Mo and Si (34%)", "coupling_percent": 10, "modes": 2, "harmonic_per_cm": {"r²SCAN+rVV10": 424, "rev-vdW-DF2": 414, "PBEsol": 429}, "range_per_cm": [414, 426], "harmonic_with_D_per_cm": 418, "normal_intensity_km_per_mol": {"r²SCAN+rVV10": 75, "rev-vdW-DF2": 68, "PBEsol": 50}, "bond_Å": {"r²SCAN+rVV10": 2.24, "rev-vdW-DF2": 2.248, "PBEsol": 2.235}, "force_constant_eV_per_Å2": 14.6}, {"assignment": "antisymmetric Mo–Cl stretch of Cl on Mo", "at": "Cl104 Cl105", "share_percent": 49, "mixed_with": "skeletal bend at Mo on four Cl and two O (21%); skeletal bend at Si on four O (17%)", "coupling_percent": 25, "modes": 2, "harmonic_per_cm": {"r²SCAN+rVV10": 338, "rev-vdW-DF2": 328, "PBEsol": 335}, "range_per_cm": [334, 345], "harmonic_with_D_per_cm": 337, "normal_intensity_km_per_mol": {"r²SCAN+rVV10": 6.7, "rev-vdW-DF2": 6.1, "PBEsol": 11}, "bond_Å": {"r²SCAN+rVV10": 2.35, "rev-vdW-DF2": 2.358, "PBEsol": 2.34}, "force_constant_eV_per_Å2": 7.9}], "strongest_left_out_for_their_coupling": ["torsion of OH on Si", "bend of OH on Mo and Si", "skeletal bend at Mo on four Cl and two O"], "agreement": "rev-vdW-DF2's wavenumbers lie a mean 2.9% below r²SCAN+rVV10's, and it agrees on the order of 12 of 12 pairs of bands 20 to 200 cm⁻¹ apart. PBEsol's wavenumbers lie a mean 2.0% below r²SCAN+rVV10's, and it agrees on the order of 10 of 10 pairs of bands 20 to 200 cm⁻¹ apart.", "positions_Å": "Si69 5.96 11.24 13.15; Si71 10.13 12.73 13.26; Si72 8.10 18.43 13.42; Si74 7.19 13.89 13.55; Si79 11.03 18.64 13.56; O90 7.21 10.41 13.72; H91 7.18 9.45 13.78; O92 11.04 12.80 14.58; H93 10.77 13.44 15.25; O94 7.01 19.40 14.10; H95 6.28 18.98 14.60; O96 8.31 16.99 14.24; H97 9.27 16.82 14.38; O98 7.01 14.81 14.90; O99 11.02 17.27 14.45; H100 11.24 17.29 15.39; Mo101 7.35 16.12 16.12; Cl102 6.49 15.25 17.99; Cl103 8.19 18.06 17.01; Cl104 9.49 15.14 16.49; Cl105 5.34 17.22 15.58"}, "after_the_step": {"moving_atoms": "MoSi₅H₄O₆Cl₃", "modes_given": "15 of 57", "bands": [{"assignment": "O–H stretch of OH on Si", "at": "O92", "modes": 1, "harmonic_per_cm": {"r²SCAN+rVV10": 3820, "rev-vdW-DF2": 3715, "PBEsol": 3742}, "with_anharmonicity_per_cm": 3634, "harmonic_with_D_per_cm": 2782, "normal_intensity_km_per_mol": {"r²SCAN+rVV10": 34, "rev-vdW-DF2": 17, "PBEsol": 19}, "bond_Å": {"r²SCAN+rVV10": 0.961, "rev-vdW-DF2": 0.97, "PBEsol": 0.97}, "force_constant_eV_per_Å2": 50.0}, {"assignment": "O–H stretch of weakly hydrogen-bonded OH on Si", "at": "O94 O99", "modes": 2, "harmonic_per_cm": {"r²SCAN+rVV10": 3700, "rev-vdW-DF2": 3551, "PBEsol": 3486}, "range_per_cm": [3697, 3725], "with_anharmonicity_per_cm": 3490, "harmonic_with_D_per_cm": 2697, "normal_intensity_km_per_mol": {"r²SCAN+rVV10": 97, "rev-vdW-DF2": 130, "PBEsol": 200}, "bond_Å": {"r²SCAN+rVV10": 0.966, "rev-vdW-DF2": 0.978, "PBEsol": 0.983}, "force_constant_eV_per_Å2": 47.1, "hydrogen_bond": "2.41 Å from H to Cl"}, {"assignment": "O–H stretch of hydrogen-bonded OH on Si", "at": "O90", "modes": 1, "harmonic_per_cm": {"r²SCAN+rVV10": 3509, "rev-vdW-DF2": 3351, "PBEsol": 3275}, "with_anharmonicity_per_cm": 3270, "harmonic_with_D_per_cm": 2560, "normal_intensity_km_per_mol": {"r²SCAN+rVV10": 26, "rev-vdW-DF2": 36, "PBEsol": 51}, "bond_Å": {"r²SCAN+rVV10": 0.975, "rev-vdW-DF2": 0.988, "PBEsol": 0.994}, "force_constant_eV_per_Å2": 42.8, "hydrogen_bond": "1.76 Å from H to O"}, {"assignment": "Si–O stretch of O on Mo and Si", "at": "O96 O98", "share_percent": 47, "mixed_with": "symmetric Mo–O stretch of O on Mo and Si (35%)", "modes": 1, "harmonic_per_cm": {"r²SCAN+rVV10": 1026, "rev-vdW-DF2": 1020, "PBEsol": 1030}, "harmonic_with_D_per_cm": 1023, "normal_intensity_km_per_mol": {"r²SCAN+rVV10": 460, "rev-vdW-DF2": 470, "PBEsol": 470}, "bond_Å": {"r²SCAN+rVV10": 1.644, "rev-vdW-DF2": 1.64, "PBEsol": 1.641}, "force_constant_eV_per_Å2": 18.7}, {"assignment": "Si–O stretch of OH on Si", "at": "O90 O92 O94 O99", "share_percent": 53, "mixed_with": "motion of the slab's own bonds (13%); Si–O stretch of O on Mo and Si (11%)", "modes": 5, "harmonic_per_cm": {"r²SCAN+rVV10": 973, "rev-vdW-DF2": 947, "PBEsol": 960}, "range_per_cm": [936, 998], "harmonic_with_D_per_cm": 926, "normal_intensity_km_per_mol": {"r²SCAN+rVV10": 13, "rev-vdW-DF2": 44, "PBEsol": 48}, "bond_Å": {"r²SCAN+rVV10": 1.61, "rev-vdW-DF2": 1.629, "PBEsol": 1.623}, "force_constant_eV_per_Å2": 29.5}, {"assignment": "bend of OH on Si", "at": "O90 O94", "share_percent": 50, "mixed_with": "Si–O stretch of OH on Si (31%)", "modes": 1, "harmonic_per_cm": {"r²SCAN+rVV10": 906, "rev-vdW-DF2": 881}, "normal_intensity_km_per_mol": {"r²SCAN+rVV10": 41, "rev-vdW-DF2": 20}}, {"assignment": "bend of OH on Si", "at": "O92", "share_percent": 72, "mixed_with": "motion of the slab's own bonds (15%)", "modes": 1, "harmonic_per_cm": {"r²SCAN+rVV10": 867, "rev-vdW-DF2": 834, "PBEsol": 828}, "normal_intensity_km_per_mol": {"r²SCAN+rVV10": 15, "rev-vdW-DF2": 20, "PBEsol": 18}}, {"assignment": "bend of OH on Si", "at": "O99", "share_percent": 66, "mixed_with": "motion of the slab's own bonds (17%)", "modes": 1, "harmonic_per_cm": {"r²SCAN+rVV10": 815, "rev-vdW-DF2": 869, "PBEsol": 870}, "normal_intensity_km_per_mol": {"r²SCAN+rVV10": 1.1, "rev-vdW-DF2": 2.9, "PBEsol": 0.7}}, {"assignment": "Mo–Cl stretch of Cl on Mo", "at": "Cl105", "coupling_percent": 6, "modes": 1, "harmonic_per_cm": {"r²SCAN+rVV10": 420, "rev-vdW-DF2": 384, "PBEsol": 393}, "harmonic_with_D_per_cm": 419, "normal_intensity_km_per_mol": {"r²SCAN+rVV10": 46, "rev-vdW-DF2": 41, "PBEsol": 27}, "bond_Å": {"r²SCAN+rVV10": 2.262, "rev-vdW-DF2": 2.298, "PBEsol": 2.282}, "force_constant_eV_per_Å2": 14.4}], "strongest_left_out_for_their_coupling": ["Si–O stretch of O on Mo and Si", "Mo–O stretch of O on Mo and Si", "torsion of OH on Si", "antisymmetric Mo–Cl stretch of Cl on Mo", "skeletal bend at Mo on three Cl and two O"], "agreement": "rev-vdW-DF2's wavenumbers lie a mean 2.5% below r²SCAN+rVV10's, and it agrees on the order of 14 of 15 pairs of bands 20 to 200 cm⁻¹ apart. PBEsol's wavenumbers lie a mean 2.3% below r²SCAN+rVV10's, and it agrees on the order of 9 of 10 pairs of bands 20 to 200 cm⁻¹ apart.", "positions_Å": "Si69 5.96 11.21 13.10; Si71 10.11 12.72 13.26; Si72 8.11 18.67 13.46; Si74 7.15 13.83 13.51; Si79 11.06 18.61 13.59; O90 7.26 10.51 13.70; H91 7.34 9.53 13.75; O92 11.04 12.81 14.57; H93 10.93 13.56 15.16; O94 7.11 19.83 14.00; H95 6.20 19.55 14.14; O96 8.14 17.43 14.52; H97 10.51 17.04 15.17; O98 6.87 14.68 14.92; O99 11.11 17.25 14.45; Mo101 7.15 16.31 15.59; Cl103 5.24 17.31 14.67; Cl104 9.20 15.73 16.59; Cl105 6.36 16.81 17.65"}, "difference_spectrum": {"about": "r²SCAN+rVV10's harmonic spectrum of the moving groups alone, after the step less before, for a field along the normal, with Gaussian lines 20 cm⁻¹ wide at half height. These are its largest peaks above 1130 cm⁻¹ that come from the bands given, each as the km/mol of one line of the same height. A band that only shifts makes a loss beside a gain, though one of the two can be too low or too weak to be listed. Gases aren't included. Nor are any groups that were held, whose intensities can change by as much or more, as an adsorbate screens or turns them.", "peaks": [{"per_cm": 3826, "gain": 19, "mostly": "O–H stretch of OH on Si"}, {"per_cm": 3807, "loss": 51, "mostly": "O–H stretch of OH on Si"}, {"per_cm": 3745, "loss": 82, "mostly": "O–H stretch of weakly hydrogen-bonded OH on Si"}, {"per_cm": 3697, "gain": 83, "mostly": "O–H stretch of weakly hydrogen-bonded OH on Si"}, {"per_cm": 3585, "loss": 120, "mostly": "O–H stretch of hydrogen-bonded OH on Si"}, {"per_cm": 3509, "gain": 26, "mostly": "O–H stretch of hydrogen-bonded OH on Si"}, {"per_cm": 3277, "loss": 1.6, "mostly": "O–H stretch of hydrogen-bonded OH on Mo and Si"}, {"per_cm": 1229, "loss": 57, "mostly": "bend of OH on Mo and Si"}]}, "notes": ["The runs before the step had spin. They started from the moments of our DFT code's search for the lowest electronic state, and r²SCAN+rVV10's held the total moment at 1 μB. No other state was tried in VASP.", "In rev-vdW-DF2's structure after the step, bonds point up to 30° away from their directions in r²SCAN+rVV10's (most of all Mo101–Cl105), so the two methods' values are for different conformers.", "In PBEsol's structure after the step, bonds point up to 30° away from their directions in r²SCAN+rVV10's (most of all Mo101–Cl105), so the two methods' values are for different conformers.", "The runs after the step had spin. They started from the moments of our DFT code's search for the lowest electronic state, and r²SCAN+rVV10's held the total moment at 1 μB. No other state was tried in VASP.", "Each run's warm-up is at the atoms' fixed density, where VASP warns that the stress and forces aren't correct. Those forces aren't used."], "run_times": ["r²SCAN+rVV10 relaxation in VASP, after a rough warm-up in PBEsol, 2 runs (103 to 105 atoms): 4,664 to 6,056 s each on 32 vCPUs (AMD EPYC).", "r²SCAN+rVV10 force constants and dipole derivatives by finite differences in VASP, after a rough warm-up in PBEsol, 18 runs (103 to 105 atoms): 2,294 to 12,677 s each on 32 vCPUs (AMD EPYC, Intel Xeon).", "rev-vdW-DF2 relaxation in VASP, after a rough warm-up in PBEsol, 2 runs (103 to 105 atoms): 3,891 to 14,152 s each on 16 vCPUs (AMD EPYC).", "rev-vdW-DF2 force constants and dipole derivatives by finite differences in VASP, after a rough warm-up in PBEsol, 15 runs (103 to 105 atoms): 1,882 to 11,745 s each on 16 vCPUs (AMD EPYC, Intel Xeon).", "PBEsol relaxation in VASP, after a rough warm-up in PBEsol, 2 runs (103 to 105 atoms): 2,350 to 11,054 s each on 16 vCPUs (AMD EPYC).", "PBEsol force constants and dipole derivatives by finite differences in VASP, after a rough warm-up in PBEsol, 15 runs (103 to 105 atoms): 908 to 8,235 s each on 16 vCPUs (AMD EPYC, Intel Xeon)."]}